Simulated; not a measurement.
{"material": "amorphous In₀.₇Ti₀.₃O₁N₀.₄₃ on 4H-SiC", "family": "amorphous insulators on GaN and silicon carbide", "design": {"channel": "4H-SiC", "host": "In", "guest": "Ti", "share": 0.3, "nitrogen": 0.3}, "what": "one periodic stack of amorphous In₀.₇Ti₀.₃O₁N₀.₄₃ and 4H-SiC(0001), with two interfaces", "formula": "In33Ti14C120H24N23O55Si120", "method": "Quenched from the melt with the learned potential PET-MAD, and partly relaxed in r²SCAN with the channel's inner planes held. The barriers use this stack's line-up, HSE06 edges for the channel, and dielectric-dependent PBE0 edges for the vibrating glass. The channel is two mirrored halves, whose backs are capped with hydrogen and face each other across a gap.", "check_against_measurements": {"summary": "Barriers for holes were compared with 18 photoemission values from three groups, mostly of simple oxides on GaN. A change of insulator within one group's values was 0.63 eV off, against 1.03 eV for predicting no change, but among the metal oxides alone it was hardly better than predicting no change. Barriers for electrons failed the same check (1.6 eV off, no better than no change), and oxynitrides, the interface's own dipole and the other properties are unchecked.", "properties": {"barrier for holes": {"bar": "missed, with an error in a change of 0.63 eV, where 0.5 was allowed and predicting no change gives 1.03", "least_change_taken_as_resolved": "0.65 eV"}}, "failed": {"barrier for electrons": "an error in a change of 1.63 eV, against a bar of 0.50 and 1.60 for predicting no change"}}, "caveats": ["By our own rule, a cell is partly crystallised if its cations' strongest Bragg peak is over half a perfect crystal's. Glassy ones have 0.15 to 0.4 of it, and some lie between.", "The hybrid's gaps of these glasses can miss those of real films by about 2 eV either way. Silica's is 9.9 eV against a measured 8.9 (Afanas'ev and Stesmans, 2000), and MgO's barriers on GaN are 2.3 eV for holes and 0.1 for electrons, against a measured 1.2 and 2.8 (Supardan and colleagues, 2019)."], "caution": "Some of these results are doubtful; see the notes after them.", "quench_ps": 13.8, "partly_crystallised": false, "strongest_bragg_peak_of_the_cations": 0.277, "barriers_ev": {"electrons": -1.201, "holes": 0.509}, "r2scan_gap_at_one_k_point_ev": 1.282, "largest_force_left_ev_angstrom": 0.378, "structure_from_learned_potential": {"lattice_angstrom": [[9.228, 5.328, 0.0], [-9.228, 5.328, 0.0], [0.0, 0.0, 46.459]], "sites_fractional": [["Si", 0.0012, 0.5019, 0.5876], ["Si", 0.1678, 0.8423, 0.59], ["Si", 0.0007, 0.0041, 0.5914], ["Si", 0.1691, 0.3375, 0.5908], ["Si", 0.334, 0.67, 0.593], ["Si", 0.3364, 0.17, 0.5899], ["Si", 0.5013, 0.5038, 0.5899], ["Si", 0.6712, 0.8326, 0.5884], ["Si", 0.5024, 0.0009, 0.5923], ["Si", 0.6698, 0.335, 0.5897], ["Si", 0.8339, 0.6684, 0.5877], ["Si", 0.8321, 0.1679, 0.5903], ["C", 0.1689, 0.6726, 0.577], ["C", 0.3374, 0.0038, 0.5763], ["C", 0.1684, 0.1698, 0.5768], ["C", 0.3334, 0.5037, 0.5767], ["C", 0.5017, 0.8341, 0.5773], ["C", 0.5027, 0.3361, 0.5765], ["C", 0.6677, 0.6662, 0.5748], ["C", 0.8355, 0.0031, 0.576], ["C", 0.6663, 0.1674, 0.5763], ["C", 0.8331, 0.5011, 0.5747], ["C", 0.0001, 0.8375, 0.5758], ["C", 0.0014, 0.3343, 0.5762], ["Si", 0.1673, 0.6676, 0.5362], ["Si", 0.3345, 0.0007, 0.5361], ["Si", 0.1668, 0.1672, 0.5363], ["Si", 0.3331, 0.5009, 0.5364], ["Si", 0.4997, 0.8333, 0.5366], ["Si", 0.5003, 0.3336, 0.536], ["Si", 0.6665, 0.6663, 0.5351], ["Si", 0.834, 0.0008, 0.5359], ["Si", 0.6659, 0.1661, 0.5361], ["Si", 0.8333, 0.4998, 0.535], ["Si", 0.0002, 0.8346, 0.5357], ["Si", 0.0003, 0.3335, 0.5358], ["C", 0.1667, 0.5, 0.5222], ["C", 0.3333, 0.8333, 0.5222], ["C", 0.1667, 1.0, 0.5222], ["C", 0.3333, 0.3333, 0.5222], ["C", 0.5, 0.6667, 0.5222], ["C", 0.5, 0.1667, 0.5222], ["C", 0.6667, 0.5, 0.5222], ["C", 0.8333, 0.8333, 0.5222], ["C", 0.6667, 1.0, 0.5222], ["C", 0.8333, 0.3333, 0.5222], ["C", 0.0, 0.6667, 0.5222], ["C", 0.0, 0.1667, 0.5222], ["Si", 0.1667, 0.5, 0.4815], ["Si", 0.3333, 0.8333, 0.4815], ["Si", 0.1667, 1.0, 0.4815], ["Si", 0.3333, 0.3333, 0.4815], ["Si", 0.5, 0.6667, 0.4815], ["Si", 0.5, 0.1667, 0.4815], ["Si", 0.6667, 0.5, 0.4815], ["Si", 0.8333, 0.8333, 0.4815], ["Si", 0.6667, 1.0, 0.4815], ["Si", 0.8333, 0.3333, 0.4815], ["Si", 0.0, 0.6667, 0.4815], ["Si", 0.0, 0.1667, 0.4815], ["C", 0.1667, 0.6667, 0.4679], ["C", 0.3333, 0.0, 0.4679], ["C", 0.1667, 0.1667, 0.4679], ["C", 0.3333, 0.5, 0.4679], ["C", 0.5, 0.8333, 0.4679], ["C", 0.5, 0.3333, 0.4679], ["C", 0.6667, 0.6667, 0.4679], ["C", 0.8333, 0.0, 0.4679], ["C", 0.6667, 0.1667, 0.4679], ["C", 0.8333, 0.5, 0.4679], ["C", 0.0, 0.8333, 0.4679], ["C", 0.0, 0.3333, 0.4679], ["Si", 0.1667, 0.6667, 0.4273], ["Si", 0.3333, 0.0, 0.4273], ["Si", 0.1667, 0.1667, 0.4273], ["Si", 0.3333, 0.5, 0.4273], ["Si", 0.5, 0.8333, 0.4273], ["Si", 0.5, 0.3333, 0.4273], ["Si", 0.6667, 0.6667, 0.4273], ["Si", 0.8333, 0.0, 0.4273], ["Si", 0.6667, 0.1667, 0.4273], ["Si", 0.8333, 0.5, 0.4273], ["Si", 0.0, 0.8333, 0.4273], ["Si", 0.0, 0.3333, 0.4273], ["C", 1.0, 0.5, 0.4138], ["C", 0.1667, 0.8333, 0.4138], ["C", 0.0, 0.0, 0.4138], ["C", 0.1667, 0.3333, 0.4138], ["C", 0.3333, 0.6667, 0.4138], ["C", 0.3333, 0.1667, 0.4138], ["C", 0.5, 0.5, 0.4138], ["C", 0.6667, 0.8333, 0.4138], ["C", 0.5, 1.0, 0.4138], ["C", 0.6667, 0.3333, 0.4138], ["C", 0.8333, 0.6667, 0.4138], ["C", 0.8333, 0.1667, 0.4138], ["Si", 1.0, 0.5, 0.3731], ["Si", 0.1667, 0.8333, 0.3731], ["Si", 0.0, 0.0, 0.3731], ["Si", 0.1667, 0.3333, 0.3731], ["Si", 0.3333, 0.6667, 0.3731], ["Si", 0.3333, 0.1667, 0.3731], ["Si", 0.5, 0.5, 0.3731], ["Si", 0.6667, 0.8333, 0.3731], ["Si", 0.5, 1.0, 0.3731], ["Si", 0.6667, 0.3333, 0.3731], ["Si", 0.8333, 0.6667, 0.3731], ["Si", 0.8333, 0.1667, 0.3731], ["C", 0.1667, 0.6667, 0.3595], ["C", 0.3333, 0.0, 0.3595], ["C", 0.1667, 0.1667, 0.3595], ["C", 0.3333, 0.5, 0.3595], ["C", 0.5, 0.8333, 0.3595], ["C", 0.5, 0.3333, 0.3595], ["C", 0.6667, 0.6667, 0.3595], ["C", 0.8333, 0.0, 0.3595], ["C", 0.6667, 0.1667, 0.3595], ["C", 0.8333, 0.5, 0.3595], ["C", 0.0, 0.8333, 0.3595], ["C", 0.0, 0.3333, 0.3595], ["H", 0.1667, 0.6667, 0.3365], ["H", 0.3333, 0.0, 0.3365], ["H", 0.1667, 0.1667, 0.3365], ["H", 0.3333, 0.5, 0.3365], ["H", 0.5, 0.8333, 0.3365], ["H", 0.5, 0.3333, 0.3365], ["H", 0.6667, 0.6667, 0.3365], ["H", 0.8333, 0.0, 0.3365], ["H", 0.6667, 0.1667, 0.3365], ["H", 0.8333, 0.5, 0.3365], ["H", 0.0, 0.8333, 0.3365], ["H", 0.0, 0.3333, 0.3365], ["Si", 0.0001, 0.5043, 0.9993], ["Si", 0.1663, 0.8373, 0.0004], ["Si", 0.0005, 0.0057, 0.0009], ["Si", 0.1632, 0.3341, 0.9993], ["Si", 0.3328, 0.6679, 0.9996], ["Si", 0.3277, 0.1675, 0.9998], ["Si", 0.4966, 0.5018, 0.0008], ["Si", 0.6725, 0.8411, 0.9993], ["Si", 0.4995, 0.0005, 0.9987], ["Si", 0.6611, 0.3373, 0.9982], ["Si", 0.8338, 0.6722, 0.9989], ["Si", 0.8323, 0.1711, 0.0001], ["C", 0.1668, 0.6698, 0.0129], ["C", 0.3336, 0.0018, 0.0131], ["C", 0.165, 0.1697, 0.0141], ["C", 0.3303, 0.5017, 0.0136], ["C", 0.5011, 0.8349, 0.0125], ["C", 0.4966, 0.3347, 0.0135], ["C", 0.6675, 0.6704, 0.0127], ["C", 0.8346, 0.0056, 0.0139], ["C", 0.6639, 0.1699, 0.0126], ["C", 0.8319, 0.5036, 0.012], ["C", 0.9992, 0.8362, 0.0135], ["C", 0.9988, 0.3378, 0.0133], ["Si", 0.1667, 0.667, 0.054], ["Si", 0.3337, 0.0004, 0.0539], ["Si", 0.1665, 0.1674, 0.0543], ["Si", 0.3325, 0.5001, 0.0541], ["Si", 0.5003, 0.8336, 0.0537], ["Si", 0.4995, 0.3332, 0.054], ["Si", 0.6672, 0.6674, 0.0538], ["Si", 0.8335, 0.0011, 0.0543], ["Si", 0.6659, 0.1673, 0.0536], ["Si", 0.8328, 0.5004, 0.0535], ["Si", 0.9997, 0.8336, 0.0542], ["Si", 0.9998, 0.3342, 0.0539], ["C", 0.1667, 0.5, 0.0676], ["C", 0.3333, 0.8333, 0.0676], ["C", 0.1667, 1.0, 0.0676], ["C", 0.3333, 0.3333, 0.0676], ["C", 0.5, 0.6667, 0.0676], ["C", 0.5, 0.1667, 0.0676], ["C", 0.6667, 0.5, 0.0676], ["C", 0.8333, 0.8333, 0.0676], ["C", 0.6667, 1.0, 0.0676], ["C", 0.8333, 0.3333, 0.0676], ["C", 0.0, 0.6667, 0.0676], ["C", 0.0, 0.1667, 0.0676], ["Si", 0.1667, 0.5, 0.1084], ["Si", 0.3333, 0.8333, 0.1084], ["Si", 0.1667, 1.0, 0.1084], ["Si", 0.3333, 0.3333, 0.1084], ["Si", 0.5, 0.6667, 0.1084], ["Si", 0.5, 0.1667, 0.1084], ["Si", 0.6667, 0.5, 0.1084], ["Si", 0.8333, 0.8333, 0.1084], ["Si", 0.6667, 1.0, 0.1084], ["Si", 0.8333, 0.3333, 0.1084], ["Si", 0.0, 0.6667, 0.1084], ["Si", 0.0, 0.1667, 0.1084], ["C", 0.1667, 0.6667, 0.122], ["C", 0.3333, 0.0, 0.122], ["C", 0.1667, 0.1667, 0.122], ["C", 0.3333, 0.5, 0.122], ["C", 0.5, 0.8333, 0.122], ["C", 0.5, 0.3333, 0.122], ["C", 0.6667, 0.6667, 0.122], ["C", 0.8333, 0.0, 0.122], ["C", 0.6667, 0.1667, 0.122], ["C", 0.8333, 0.5, 0.122], ["C", 0.0, 0.8333, 0.122], ["C", 0.0, 0.3333, 0.122], ["Si", 0.1667, 0.6667, 0.1626], ["Si", 0.3333, 0.0, 0.1626], ["Si", 0.1667, 0.1667, 0.1626], ["Si", 0.3333, 0.5, 0.1626], ["Si", 0.5, 0.8333, 0.1626], ["Si", 0.5, 0.3333, 0.1626], ["Si", 0.6667, 0.6667, 0.1626], ["Si", 0.8333, 0.0, 0.1626], ["Si", 0.6667, 0.1667, 0.1626], ["Si", 0.8333, 0.5, 0.1626], ["Si", 0.0, 0.8333, 0.1626], ["Si", 0.0, 0.3333, 0.1626], ["C", 1.0, 0.5, 0.176], ["C", 0.1667, 0.8333, 0.176], ["C", 0.0, 0.0, 0.176], ["C", 0.1667, 0.3333, 0.176], ["C", 0.3333, 0.6667, 0.176], ["C", 0.3333, 0.1667, 0.176], ["C", 0.5, 0.5, 0.176], ["C", 0.6667, 0.8333, 0.176], ["C", 0.5, 1.0, 0.176], ["C", 0.6667, 0.3333, 0.176], ["C", 0.8333, 0.6667, 0.176], ["C", 0.8333, 0.1667, 0.176], ["Si", 1.0, 0.5, 0.2168], ["Si", 0.1667, 0.8333, 0.2168], ["Si", 0.0, 0.0, 0.2168], ["Si", 0.1667, 0.3333, 0.2168], ["Si", 0.3333, 0.6667, 0.2168], ["Si", 0.3333, 0.1667, 0.2168], ["Si", 0.5, 0.5, 0.2168], ["Si", 0.6667, 0.8333, 0.2168], ["Si", 0.5, 1.0, 0.2168], ["Si", 0.6667, 0.3333, 0.2168], ["Si", 0.8333, 0.6667, 0.2168], ["Si", 0.8333, 0.1667, 0.2168], ["C", 0.1667, 0.6667, 0.2304], ["C", 0.3333, 0.0, 0.2304], ["C", 0.1667, 0.1667, 0.2304], ["C", 0.3333, 0.5, 0.2304], ["C", 0.5, 0.8333, 0.2304], ["C", 0.5, 0.3333, 0.2304], ["C", 0.6667, 0.6667, 0.2304], ["C", 0.8333, 0.0, 0.2304], ["C", 0.6667, 0.1667, 0.2304], ["C", 0.8333, 0.5, 0.2304], ["C", 0.0, 0.8333, 0.2304], ["C", 0.0, 0.3333, 0.2304], ["H", 0.1667, 0.6667, 0.2534], ["H", 0.3333, 0.0, 0.2534], ["H", 0.1667, 0.1667, 0.2534], ["H", 0.3333, 0.5, 0.2534], ["H", 0.5, 0.8333, 0.2534], ["H", 0.5, 0.3333, 0.2534], ["H", 0.6667, 0.6667, 0.2534], ["H", 0.8333, 0.0, 0.2534], ["H", 0.6667, 0.1667, 0.2534], ["H", 0.8333, 0.5, 0.2534], ["H", 0.0, 0.8333, 0.2534], ["H", 0.0, 0.3333, 0.2534], ["N", 0.8564, 0.2357, 0.906], ["In", 0.4733, 0.1609, 0.9419], ["Ti", 0.1753, 0.037, 0.6537], ["O", 0.6047, 0.8212, 0.7946], ["In", 0.3507, 0.6327, 0.8829], ["O", 0.1721, 0.4899, 0.7988], ["N", 0.478, 0.1382, 0.897], ["Ti", 0.2731, 0.067, 0.7135], ["O", 0.9806, 0.5593, 0.7253], ["N", 0.2016, 0.1927, 0.6775], ["N", 0.2871, 0.2185, 0.8522], ["O", 0.4167, 0.258, 0.7292], ["O", 0.779, 0.9318, 0.6754], ["In", 0.8466, 0.8004, 0.6539], ["In", 0.0009, 0.8711, 0.8741], ["Ti", 0.5775, 0.4508, 0.8144], ["In", 0.9077, 0.5156, 0.6379], ["O", 0.6732, 0.9466, 0.9039], ["In", 0.8078, 0.5334, 0.8655], ["Ti", 0.1509, 0.2896, 0.7095], ["N", 0.6731, 0.965, 0.7349], ["In", 0.8657, 0.0646, 0.9318], ["O", 0.7664, 0.3037, 0.8485], ["O", 0.3299, 0.6668, 0.9636], ["O", 0.0513, 0.8895, 0.6772], ["O", 0.0644, 0.6983, 0.781], ["O", 0.0031, 0.5136, 0.9634], ["In", 0.3671, 0.3405, 0.7646], ["O", 0.3441, 0.7117, 0.7446], ["N", 0.2332, 0.0042, 0.7809], ["In", 0.1631, 0.6674, 0.9348], ["In", 0.6607, 0.7762, 0.8761], ["In", 0.3788, 0.3681, 0.6545], ["O", 0.7426, 0.5448, 0.7969], ["O", 0.6886, 0.8195, 0.6228], ["O", 0.832, 0.1766, 0.965], ["N", 0.5026, 0.9958, 0.629], ["N", 0.3373, 0.0282, 0.6784], ["N", 0.3296, 0.6764, 0.6296], ["In", 0.3149, 0.0741, 0.823], ["In", 0.5651, 0.8547, 0.6511], ["In", 0.8575, 0.3182, 0.7124], ["N", 0.01, 0.3114, 0.6833], ["O", 0.5565, 0.3652, 0.6725], ["O", 0.0167, 0.5656, 0.8567], ["In", 0.1401, 0.699, 0.8235], ["Ti", 0.8169, 0.2049, 0.8233], ["In", 0.3852, 0.652, 0.7861], ["O", 0.4088, 0.3482, 0.9128], ["N", 0.3447, 0.8242, 0.7998], ["O", 0.313, 0.4852, 0.6842], ["N", 0.0707, 0.6341, 0.6695], ["Ti", 0.3936, 0.6263, 0.7161], ["N", 0.5231, 0.642, 0.9129], ["O", 0.4894, 0.5062, 0.9659], ["O", 0.2771, 0.4325, 0.736], ["Ti", 0.7319, 0.9699, 0.7734], ["Ti", 0.0317, 0.318, 0.7785], ["O", 0.155, 0.3282, 0.9647], ["O", 0.1659, 0.866, 0.6242], ["In", 0.167, 0.5004, 0.6561], ["O", 0.4959, 0.9914, 0.9629], ["N", 0.437, 0.4926, 0.7998], ["O", 0.7718, 0.4828, 0.9088], ["O", 0.12, 0.1149, 0.728], ["Ti", 0.0021, 0.8503, 0.9436], ["O", 0.998, 0.0002, 0.9654], ["In", 0.7615, 0.8296, 0.7176], ["Ti", 0.523, 0.9044, 0.8245], ["In", 0.5462, 0.1769, 0.6559], ["In", 0.8274, 0.3545, 0.9386], ["O", 0.6927, 0.8611, 0.9644], ["N", 0.0054, 0.0053, 0.6281], ["O", 0.9557, 0.9448, 0.9132], ["N", 0.716, 0.3599, 0.7388], ["O", 0.5594, 0.6234, 0.7243], ["O", 0.8347, 0.6557, 0.6228], ["In", 0.2329, 0.35, 0.827], ["In", 0.9497, 0.1373, 0.6549], ["O", 0.8483, 0.8805, 0.7596], ["Ti", 0.2436, 0.85, 0.7653], ["O", 0.8306, 0.1735, 0.6246], ["O", 0.0131, 0.2807, 0.8391], ["O", 0.9046, 0.1194, 0.791], ["O", 0.5048, 0.5126, 0.6241], ["In", 0.3131, 0.4519, 0.9362], ["N", 0.6521, 0.346, 0.961], ["N", 0.8109, 0.6736, 0.6955], ["O", 0.7226, 0.0305, 0.8431], ["O", 0.3534, 0.8068, 0.9098], ["O", 0.3119, 0.1567, 0.9652], ["O", 0.4727, 0.0303, 0.8444], ["O", 0.6908, 0.3453, 0.6247], ["O", 0.1527, 0.8626, 0.727], ["In", 0.6377, 0.5319, 0.9334], ["O", 0.8426, 0.6902, 0.9621], ["O", 0.6565, 0.1373, 0.6903], ["O", 0.4907, 0.2651, 0.7963], ["N", 0.4733, 0.7468, 0.849], ["O", 0.0728, 0.7868, 0.9126], ["O", 0.3409, 0.1757, 0.6252], ["In", 0.3174, 0.9325, 0.8816], ["O", 0.1683, 0.2404, 0.7859], ["In", 0.5223, 0.8206, 0.9377], ["In", 0.6626, 0.1214, 0.8808], ["In", 0.5735, 0.186, 0.7648], ["Ti", 0.5349, 0.9718, 0.7124], ["O", 0.9987, 0.2866, 0.7404], ["In", 0.8762, 0.5215, 0.7674], ["Ti", 0.0116, 0.7088, 0.7018], ["O", 0.4212, 0.0118, 0.7386], ["O", 0.6478, 0.0848, 0.7933], ["Ti", 0.4363, 0.284, 0.8792], ["O", 0.5813, 0.4236, 0.8547], ["O", 0.1673, 0.3394, 0.626], ["O", 0.8854, 0.3515, 0.7906], ["In", 0.0076, 0.3836, 0.8775], ["In", 0.0542, 0.0225, 0.7705], ["N", 0.1687, 0.8864, 0.8485], ["In", 0.2848, 0.8251, 0.656], ["In", 0.6299, 0.4642, 0.7116], ["N", 0.1759, 0.4988, 0.9076], ["N", 0.4411, 0.7964, 0.6894], ["O", 0.1529, 0.8335, 0.9646], ["N", 0.8053, 0.7296, 0.8562]]}, "structure_after_r2scan": {"lattice_angstrom": [[9.228, 5.328, 0.0], [-9.228, 5.328, 0.0], [0.0, 0.0, 46.459]], "sites_fractional": [["Si", 0.0023, 0.5, 0.5821], ["Si", 0.1668, 0.8406, 0.5898], ["Si", 0.0018, 0.0022, 0.5917], ["Si", 0.1712, 0.3328, 0.591], ["Si", 0.3329, 0.6628, 0.5927], ["Si", 0.3376, 0.1663, 0.5901], ["Si", 0.5032, 0.501, 0.5906], ["Si", 0.6731, 0.8307, 0.5884], ["Si", 0.5013, 0.993, 0.5923], ["Si", 0.6686, 0.3287, 0.5896], ["Si", 0.8347, 0.665, 0.5883], ["Si", 0.8306, 0.1652, 0.5905], ["C", 0.1687, 0.6701, 0.5775], ["C", 0.3373, 0.0001, 0.5766], ["C", 0.1694, 0.1665, 0.5771], ["C", 0.3344, 0.4993, 0.5771], ["C", 0.501, 0.8279, 0.5773], ["C", 0.5034, 0.3337, 0.5769], ["C", 0.6689, 0.6634, 0.5753], ["C", 0.8367, 0.0023, 0.5764], ["C", 0.6651, 0.1625, 0.5764], ["C", 0.8339, 0.4974, 0.5756], ["C", 0.9991, 0.8344, 0.5762], ["C", 0.0024, 0.3322, 0.5768], ["Si", 0.1678, 0.6679, 0.5354], ["Si", 0.3345, 0.0007, 0.5361], ["Si", 0.1673, 0.1665, 0.5363], ["Si", 0.3341, 0.5001, 0.5364], ["Si", 0.5, 0.8321, 0.5364], ["Si", 0.5, 0.3329, 0.5361], ["Si", 0.6666, 0.666, 0.5353], ["Si", 0.8339, 0.0005, 0.536], ["Si", 0.6651, 0.1646, 0.5361], ["Si", 0.8326, 0.4993, 0.5346], ["Si", 0.9997, 0.8347, 0.5358], ["Si", 0.0004, 0.3325, 0.5352], ["C", 0.1667, 0.5, 0.5222], ["C", 0.3333, 0.8333, 0.5222], ["C", 0.1667, 1.0, 0.5222], ["C", 0.3333, 0.3333, 0.5222], ["C", 0.5, 0.6667, 0.5222], ["C", 0.5, 0.1667, 0.5222], ["C", 0.6667, 0.5, 0.5222], ["C", 0.8333, 0.8333, 0.5222], ["C", 0.6667, 1.0, 0.5222], ["C", 0.8333, 0.3333, 0.5222], ["C", 0.0, 0.6667, 0.5222], ["C", 0.0, 0.1667, 0.5222], ["Si", 0.1667, 0.5, 0.4815], ["Si", 0.3333, 0.8333, 0.4815], ["Si", 0.1667, 1.0, 0.4815], ["Si", 0.3333, 0.3333, 0.4815], ["Si", 0.5, 0.6667, 0.4815], ["Si", 0.5, 0.1667, 0.4815], ["Si", 0.6667, 0.5, 0.4815], ["Si", 0.8333, 0.8333, 0.4815], ["Si", 0.6667, 1.0, 0.4815], ["Si", 0.8333, 0.3333, 0.4815], ["Si", 0.0, 0.6667, 0.4815], ["Si", 0.0, 0.1667, 0.4815], ["C", 0.1667, 0.6667, 0.4679], ["C", 0.3333, 0.0, 0.4679], ["C", 0.1667, 0.1667, 0.4679], ["C", 0.3333, 0.5, 0.4679], ["C", 0.5, 0.8333, 0.4679], ["C", 0.5, 0.3333, 0.4679], ["C", 0.6667, 0.6667, 0.4679], ["C", 0.8333, 0.0, 0.4679], ["C", 0.6667, 0.1667, 0.4679], ["C", 0.8333, 0.5, 0.4679], ["C", 0.0, 0.8333, 0.4679], ["C", 0.0, 0.3333, 0.4679], ["Si", 0.1667, 0.6667, 0.4273], ["Si", 0.3333, 0.0, 0.4273], ["Si", 0.1667, 0.1667, 0.4273], ["Si", 0.3333, 0.5, 0.4273], ["Si", 0.5, 0.8333, 0.4273], ["Si", 0.5, 0.3333, 0.4273], ["Si", 0.6667, 0.6667, 0.4273], ["Si", 0.8333, 0.0, 0.4273], ["Si", 0.6667, 0.1667, 0.4273], ["Si", 0.8333, 0.5, 0.4273], ["Si", 0.0, 0.8333, 0.4273], ["Si", 0.0, 0.3333, 0.4273], ["C", 1.0, 0.5, 0.4138], ["C", 0.1667, 0.8333, 0.4138], ["C", 0.0, 0.0, 0.4138], ["C", 0.1667, 0.3333, 0.4138], ["C", 0.3333, 0.6667, 0.4138], ["C", 0.3333, 0.1667, 0.4138], ["C", 0.5, 0.5, 0.4138], ["C", 0.6667, 0.8333, 0.4138], ["C", 0.5, 1.0, 0.4138], ["C", 0.6667, 0.3333, 0.4138], ["C", 0.8333, 0.6667, 0.4138], ["C", 0.8333, 0.1667, 0.4138], ["Si", 1.0, 0.5, 0.3731], ["Si", 0.1667, 0.8333, 0.3731], ["Si", 0.0, 0.0, 0.3731], ["Si", 0.1667, 0.3333, 0.3731], ["Si", 0.3333, 0.6667, 0.3731], ["Si", 0.3333, 0.1667, 0.3731], ["Si", 0.5, 0.5, 0.3731], ["Si", 0.6667, 0.8333, 0.3731], ["Si", 0.5, 1.0, 0.3731], ["Si", 0.6667, 0.3333, 0.3731], ["Si", 0.8333, 0.6667, 0.3731], ["Si", 0.8333, 0.1667, 0.3731], ["C", 0.1667, 0.6667, 0.3595], ["C", 0.3333, 0.0, 0.3595], ["C", 0.1667, 0.1667, 0.3595], ["C", 0.3333, 0.5, 0.3595], ["C", 0.5, 0.8333, 0.3595], ["C", 0.5, 0.3333, 0.3595], ["C", 0.6667, 0.6667, 0.3595], ["C", 0.8333, 0.0, 0.3595], ["C", 0.6667, 0.1667, 0.3595], ["C", 0.8333, 0.5, 0.3595], ["C", 0.0, 0.8333, 0.3595], ["C", 0.0, 0.3333, 0.3595], ["H", 0.1667, 0.6667, 0.3365], ["H", 0.3333, 0.0, 0.3365], ["H", 0.1667, 0.1667, 0.3365], ["H", 0.3333, 0.5, 0.3365], ["H", 0.5, 0.8333, 0.3365], ["H", 0.5, 0.3333, 0.3365], ["H", 0.6667, 0.6667, 0.3365], ["H", 0.8333, 0.0, 0.3365], ["H", 0.6667, 0.1667, 0.3365], ["H", 0.8333, 0.5, 0.3365], ["H", 0.0, 0.8333, 0.3365], ["H", 0.0, 0.3333, 0.3365], ["Si", 0.9995, 0.501, 0.9997], ["Si", 0.1659, 0.8343, 0.0007], ["Si", 0.0003, 0.0022, 0.0012], ["Si", 0.1627, 0.331, 0.9999], ["Si", 0.332, 0.6648, 1.0], ["Si", 0.328, 0.1653, 0.0], ["Si", 0.4962, 0.499, 0.001], ["Si", 0.6719, 0.8383, 0.9998], ["Si", 0.499, 0.9967, 0.9991], ["Si", 0.6613, 0.3343, 0.9985], ["Si", 0.8335, 0.6693, 0.9993], ["Si", 0.8322, 0.168, 0.0005], ["C", 0.1662, 0.6671, 0.0131], ["C", 0.3334, 0.9995, 0.0132], ["C", 0.1648, 0.1668, 0.0142], ["C", 0.3301, 0.4991, 0.0138], ["C", 0.5005, 0.8318, 0.0128], ["C", 0.4968, 0.3326, 0.0136], ["C", 0.6671, 0.6678, 0.0128], ["C", 0.8346, 0.0028, 0.0141], ["C", 0.6637, 0.167, 0.0127], ["C", 0.8317, 0.5011, 0.0122], ["C", 0.999, 0.8336, 0.0137], ["C", 0.9983, 0.335, 0.0136], ["Si", 0.1666, 0.6665, 0.054], ["Si", 0.3336, 1.0, 0.0539], ["Si", 0.1664, 0.1668, 0.0544], ["Si", 0.3324, 0.4996, 0.0542], ["Si", 0.5002, 0.833, 0.0538], ["Si", 0.4994, 0.3327, 0.054], ["Si", 0.6671, 0.6669, 0.0539], ["Si", 0.8337, 0.0007, 0.0544], ["Si", 0.6657, 0.1668, 0.0536], ["Si", 0.8327, 0.5, 0.0536], ["Si", 0.9996, 0.8331, 0.0543], ["Si", 0.9997, 0.3337, 0.0541], ["C", 0.1667, 0.5, 0.0676], ["C", 0.3333, 0.8333, 0.0676], ["C", 0.1667, 1.0, 0.0676], ["C", 0.3333, 0.3333, 0.0676], ["C", 0.5, 0.6667, 0.0676], ["C", 0.5, 0.1667, 0.0676], ["C", 0.6667, 0.5, 0.0676], ["C", 0.8333, 0.8333, 0.0676], ["C", 0.6667, 1.0, 0.0676], ["C", 0.8333, 0.3333, 0.0676], ["C", 0.0, 0.6667, 0.0676], ["C", 0.0, 0.1667, 0.0676], ["Si", 0.1667, 0.5, 0.1084], ["Si", 0.3333, 0.8333, 0.1084], ["Si", 0.1667, 1.0, 0.1084], ["Si", 0.3333, 0.3333, 0.1084], ["Si", 0.5, 0.6667, 0.1084], ["Si", 0.5, 0.1667, 0.1084], ["Si", 0.6667, 0.5, 0.1084], ["Si", 0.8333, 0.8333, 0.1084], ["Si", 0.6667, 1.0, 0.1084], ["Si", 0.8333, 0.3333, 0.1084], ["Si", 0.0, 0.6667, 0.1084], ["Si", 0.0, 0.1667, 0.1084], ["C", 0.1667, 0.6667, 0.122], ["C", 0.3333, 0.0, 0.122], ["C", 0.1667, 0.1667, 0.122], ["C", 0.3333, 0.5, 0.122], ["C", 0.5, 0.8333, 0.122], ["C", 0.5, 0.3333, 0.122], ["C", 0.6667, 0.6667, 0.122], ["C", 0.8333, 0.0, 0.122], ["C", 0.6667, 0.1667, 0.122], ["C", 0.8333, 0.5, 0.122], ["C", 0.0, 0.8333, 0.122], ["C", 0.0, 0.3333, 0.122], ["Si", 0.1667, 0.6667, 0.1626], ["Si", 0.3333, 0.0, 0.1626], ["Si", 0.1667, 0.1667, 0.1626], ["Si", 0.3333, 0.5, 0.1626], ["Si", 0.5, 0.8333, 0.1626], ["Si", 0.5, 0.3333, 0.1626], ["Si", 0.6667, 0.6667, 0.1626], ["Si", 0.8333, 0.0, 0.1626], ["Si", 0.6667, 0.1667, 0.1626], ["Si", 0.8333, 0.5, 0.1626], ["Si", 0.0, 0.8333, 0.1626], ["Si", 0.0, 0.3333, 0.1626], ["C", 1.0, 0.5, 0.176], ["C", 0.1667, 0.8333, 0.176], ["C", 0.0, 0.0, 0.176], ["C", 0.1667, 0.3333, 0.176], ["C", 0.3333, 0.6667, 0.176], ["C", 0.3333, 0.1667, 0.176], ["C", 0.5, 0.5, 0.176], ["C", 0.6667, 0.8333, 0.176], ["C", 0.5, 1.0, 0.176], ["C", 0.6667, 0.3333, 0.176], ["C", 0.8333, 0.6667, 0.176], ["C", 0.8333, 0.1667, 0.176], ["Si", 1.0, 0.5, 0.2168], ["Si", 0.1667, 0.8333, 0.2168], ["Si", 0.0, 0.0, 0.2168], ["Si", 0.1667, 0.3333, 0.2168], ["Si", 0.3333, 0.6667, 0.2168], ["Si", 0.3333, 0.1667, 0.2168], ["Si", 0.5, 0.5, 0.2168], ["Si", 0.6667, 0.8333, 0.2168], ["Si", 0.5, 1.0, 0.2168], ["Si", 0.6667, 0.3333, 0.2168], ["Si", 0.8333, 0.6667, 0.2168], ["Si", 0.8333, 0.1667, 0.2168], ["C", 0.1667, 0.6667, 0.2304], ["C", 0.3333, 0.0, 0.2304], ["C", 0.1667, 0.1667, 0.2304], ["C", 0.3333, 0.5, 0.2304], ["C", 0.5, 0.8333, 0.2304], ["C", 0.5, 0.3333, 0.2304], ["C", 0.6667, 0.6667, 0.2304], ["C", 0.8333, 0.0, 0.2304], ["C", 0.6667, 0.1667, 0.2304], ["C", 0.8333, 0.5, 0.2304], ["C", 0.0, 0.8333, 0.2304], ["C", 0.0, 0.3333, 0.2304], ["H", 0.1667, 0.6667, 0.2534], ["H", 0.3333, 0.0, 0.2534], ["H", 0.1667, 0.1667, 0.2534], ["H", 0.3333, 0.5, 0.2534], ["H", 0.5, 0.8333, 0.2534], ["H", 0.5, 0.3333, 0.2534], ["H", 0.6667, 0.6667, 0.2534], ["H", 0.8333, 0.0, 0.2534], ["H", 0.6667, 0.1667, 0.2534], ["H", 0.8333, 0.5, 0.2534], ["H", 0.0, 0.8333, 0.2534], ["H", 0.0, 0.3333, 0.2534], ["N", 0.8514, 0.2217, 0.9067], ["In", 0.4735, 0.1534, 0.9425], ["Ti", 0.1786, 0.0266, 0.654], ["O", 0.6033, 0.7876, 0.7952], ["In", 0.3464, 0.6113, 0.8837], ["O", 0.1722, 0.4514, 0.7986], ["N", 0.4769, 0.1215, 0.8979], ["Ti", 0.2708, 0.0416, 0.7129], ["O", 0.9813, 0.5383, 0.7244], ["N", 0.2253, 0.1806, 0.68], ["N", 0.2956, 0.1976, 0.8528], ["O", 0.4231, 0.2259, 0.7302], ["O", 0.7748, 0.9095, 0.677], ["In", 0.8577, 0.8037, 0.6525], ["In", 0.0091, 0.8812, 0.8735], ["Ti", 0.5799, 0.4165, 0.8146], ["In", 0.8126, 0.4945, 0.6542], ["O", 0.6705, 0.9332, 0.9048], ["In", 0.8187, 0.54, 0.8662], ["Ti", 0.1523, 0.2627, 0.7098], ["N", 0.6699, 0.9381, 0.7359], ["In", 0.8634, 0.0554, 0.9328], ["O", 0.7685, 0.2685, 0.848], ["O", 0.3278, 0.6615, 0.9641], ["O", 0.0541, 0.8812, 0.6786], ["O", 0.0641, 0.6704, 0.781], ["O", 0.001, 0.5079, 0.9638], ["In", 0.3651, 0.3055, 0.7653], ["O", 0.3366, 0.6718, 0.745], ["N", 0.2347, 0.9733, 0.7811], ["In", 0.1606, 0.6555, 0.935], ["In", 0.6607, 0.7698, 0.8754], ["In", 0.3847, 0.3573, 0.6545], ["O", 0.7491, 0.5162, 0.7988], ["O", 0.6948, 0.8224, 0.623], ["O", 0.8315, 0.1715, 0.9655], ["N", 0.4991, 0.9738, 0.6289], ["N", 0.3352, 0.0017, 0.6777], ["N", 0.3193, 0.6569, 0.6297], ["In", 0.3206, 0.0503, 0.823], ["In", 0.539, 0.809, 0.6494], ["In", 0.8601, 0.2942, 0.713], ["N", 0.0102, 0.2853, 0.6844], ["O", 0.582, 0.3569, 0.6722], ["O", 0.012, 0.5429, 0.8555], ["In", 0.1407, 0.6862, 0.8239], ["Ti", 0.8173, 0.1675, 0.8241], ["In", 0.3842, 0.6179, 0.7864], ["O", 0.4108, 0.3347, 0.9127], ["N", 0.3426, 0.7915, 0.7998], ["O", 0.3064, 0.4678, 0.6834], ["N", 0.0459, 0.6004, 0.6656], ["Ti", 0.3937, 0.5996, 0.7156], ["N", 0.5228, 0.6298, 0.913], ["O", 0.4895, 0.5013, 0.9661], ["O", 0.2849, 0.3995, 0.7351], ["Ti", 0.7294, 0.9356, 0.774], ["Ti", 0.0319, 0.2817, 0.7791], ["O", 0.1522, 0.3221, 0.9653], ["O", 0.1628, 0.8611, 0.6243], ["In", 0.1486, 0.4735, 0.656], ["O", 0.4943, 0.9846, 0.9634], ["N", 0.4385, 0.4586, 0.8003], ["O", 0.7812, 0.4829, 0.9093], ["O", 0.1226, 0.0883, 0.7287], ["Ti", 0.0047, 0.8456, 0.9435], ["O", 0.9976, 0.993, 0.9656], ["In", 0.7575, 0.802, 0.7167], ["Ti", 0.5177, 0.8715, 0.8248], ["In", 0.5436, 0.1495, 0.6555], ["In", 0.8278, 0.3463, 0.9387], ["O", 0.6924, 0.858, 0.9648], ["N", 0.0084, 0.0035, 0.6291], ["O", 0.9618, 0.9451, 0.9133], ["N", 0.7206, 0.3334, 0.7405], ["O", 0.5625, 0.596, 0.7239], ["O", 0.8353, 0.648, 0.6234], ["In", 0.2327, 0.3204, 0.8272], ["In", 0.9281, 0.1159, 0.655], ["O", 0.8457, 0.8463, 0.7582], ["Ti", 0.2444, 0.8217, 0.7648], ["O", 0.8325, 0.1785, 0.625], ["O", 0.0139, 0.2474, 0.8408], ["O", 0.904, 0.0801, 0.7916], ["O", 0.5109, 0.5101, 0.6254], ["In", 0.3113, 0.434, 0.9366], ["N", 0.6529, 0.3413, 0.9611], ["N", 0.8097, 0.6393, 0.693], ["O", 0.7197, 0.9927, 0.8442], ["O", 0.3508, 0.7878, 0.9097], ["O", 0.3132, 0.1553, 0.9654], ["O", 0.4712, 0.998, 0.8457], ["O", 0.6865, 0.3313, 0.6246], ["O", 0.1513, 0.8361, 0.7266], ["In", 0.6398, 0.5247, 0.9338], ["O", 0.8439, 0.6867, 0.9624], ["O", 0.6594, 0.1209, 0.6906], ["O", 0.4968, 0.2307, 0.7973], ["N", 0.4655, 0.7134, 0.8488], ["O", 0.084, 0.7907, 0.9124], ["O", 0.3438, 0.1691, 0.6258], ["In", 0.312, 0.9161, 0.883], ["O", 0.1672, 0.202, 0.7868], ["In", 0.5196, 0.8063, 0.9382], ["In", 0.6586, 0.1014, 0.8808], ["In", 0.5749, 0.1512, 0.7645], ["Ti", 0.5405, 0.9492, 0.7117], ["O", 0.002, 0.2613, 0.7409], ["In", 0.8806, 0.4892, 0.7687], ["Ti", 0.0114, 0.6841, 0.7008], ["O", 0.4214, 0.9778, 0.7385], ["O", 0.648, 0.051, 0.7937], ["Ti", 0.444, 0.2693, 0.8798], ["O", 0.5937, 0.4079, 0.8552], ["O", 0.1685, 0.3294, 0.6262], ["O", 0.886, 0.3145, 0.7912], ["In", 0.0024, 0.3619, 0.877], ["In", 0.0516, 0.9856, 0.7702], ["N", 0.1674, 0.8699, 0.8489], ["In", 0.2713, 0.8028, 0.654], ["In", 0.6269, 0.4336, 0.7147], ["N", 0.1687, 0.4789, 0.9086], ["N", 0.4447, 0.7714, 0.6903], ["O", 0.1513, 0.8276, 0.965], ["N", 0.813, 0.73, 0.8573]]}, "definitions": "The barrier for holes is the channel's valence edge less the insulator's, and that for electrons is the insulator's conduction edge less the channel's. By our own rule, the glass's valence edge passes over one filled level for every 20 anions, which in oxides usually puts it 0.2 to 0.7 eV under the highest, and with nitrogen can put it further. Its conduction edge passes over up to as many empty levels that are spread over fewer than ten atoms.", "notes_on_the_results": {"known_limit": "Against 12 measured cases on GaN and SiC, ten of this method's conduction edges were within about 0.8 eV, as often high as low. MgO's was about 3 eV too low, and that of an oxide of Al and Ti 1.5 eV too high. So a change in the barrier for electrons between insulators was no better than predicting none. "}, "run_times": ["r²SCAN and HSE06 on the channel's crystal (8 atoms): 8 s on 16 vCPUs (Intel Xeon).", "melt, quench and vibrations of the glass with PET-MAD, 6 runs (112 atoms): 2,014 to 2,406 s each on 4 vCPUs (AMD EPYC).", "r²SCAN relaxation of the glass in the DFT code, 6 runs (112 atoms): 240 to 973 s each on 16 vCPUs (AMD EPYC, Intel Xeon).", "levels of the glass in the DFT code, once with HSE06 and twice with dielectric-dependent PBE0, 6 runs (112 atoms): 362 to 804 s each on 16 vCPUs (AMD EPYC, Intel Xeon).", "melt and quench of the insulator on the channel with PET-MAD, 10 runs (293 atoms): 785 to 4,073 s each on 16 vCPUs (AMD EPYC, Intel Xeon).", "r²SCAN relaxation of the stack in the DFT code, 10 runs (389 atoms): 314 to 1,133 s each on 16 vCPUs (AMD EPYC, Intel Xeon)."]}